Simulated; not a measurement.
{"formula": "PbUHfS6", "space_group": "P-31c", "property": "electric field gradients and quadrupole couplings", "method": {"name": "r²SCAN+rVV10", "program": "dft", "known_error": "In our tests on 74 crystals, 83 quadrupole couplings of various elements lay typically 10% from the measured ones, and within 25% four times in five, though small ones can be far off."}, "notes": ["The gradients are for atoms at rest. Vzz is the tensor's principal value of largest size. A coupling is the size of eQVzz/h, for the isotope's tabulated quadrupole moment Q (Stone, IAEA, INDC(NDS)-0833, 2021).", "Spin–orbit coupling is left out, which can move the gradients at and beside Pb, U and Hf. In our tests it moved some heavy elements' by next to nothing, and Bi's in Bi₂Se₃ by over half.", "We haven't compared a gradient at Pb with measurement, so the known error doesn't cover it.", "The remaining notes are on the crystal's structure and ground state.", "The ground state's two gaps alone don't show whether spin–orbit coupling has inverted the bands.", "Without spin–orbit coupling, the gap in r²SCAN+rVV10 of a compound of Pb, Bi or Po can be far wider than the real one, as it is in PbTe and Bi₂Te₃.", "With spin–orbit coupling a gap in r²SCAN+rVV10 is usually too narrow, unless the bands are inverted, so it needn't be nearer the real one than the gap without."], "values": {"sites": {"Pb": {"Vzz_1e21_V_per_m2": -1.64, "asymmetry": 0.0}, "U": {"Vzz_1e21_V_per_m2": null}, "Hf": {"Vzz_1e21_V_per_m2": -3.9, "asymmetry": 0.0, "isotope": "177Hf", "quadrupole_coupling_size_MHz": 317, "highest_NQR_line_MHz": 68.0}, "S": {"Vzz_1e21_V_per_m2": 2.74, "asymmetry": 0.36, "Vzz_axis": "at 42° to its shortest bond (to Hf)", "isotope": "33S", "quadrupole_coupling_size_MHz": 4.59, "highest_NQR_line_MHz": 2.34}}}, "structure": {"cell": {"a": 6.578, "c": 12.221}, "sites": [["Pb", "2b", 0, 0, 0], ["U", "2c", "1/3", "2/3", 0.25], ["Hf", "2d", "2/3", "1/3", 0.25], ["S", "12i", 0.002, 0.3727, 0.6308]], "relaxed_in": "r²SCAN+rVV10", "starting_structure": "a calculated one from the Alexandria database"}, "ground_state": {"method": "r²SCAN+rVV10", "program": "dft", "energy_above_hull_meV_per_atom": 97, "magnetic_order": "none"}, "notes_on_the_results": {"notes": ["In 10²¹ V/m², Vzz comes out as −1.18 (asymmetry 0.00) at U. That isn't given as a value, since the f shell may be partly filled, and this calculation can't be relied on for which of its orbitals are filled.", "By Löwdin's projections, S's p orbital along the axis of Vzz holds 1.47 electrons, and the two across it 1.52 each on average. These counts move charge from anions to cations, so they compare only between sites with like neighbours, and to about 0.03 electron. In our tests an imbalance of under 0.2 electron followed the gradient poorly."]}, "run_times": {"this_property": ["r²SCAN+rVV10 single point with electric field gradients (18 atoms, 108 k-points): 25 s on 16 vCPUs (Intel Xeon).", "r²SCAN+rVV10 single point (18 atoms, 108 k-points): 16 s on 16 vCPUs (AMD EPYC).", "Together these used 11 vCPU-minutes."]}}